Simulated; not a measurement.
{"formula": "C24H32Lu2O22", "space_group": "P-1", "property": "effective masses", "method": {"name": "r²SCAN+rVV10 without spin–orbit coupling or phonons, as the bare bands' conductivity masses, averaged over each edge's carriers at 300 K", "program": "The DFT code and BoltzTraP2 26.3.1"}, "notes": ["A carrier's mass is the harmonic mean over directions.", "The distance to the next band is the least at one k-point, among the states within 0.1 eV of the edge.", "A density-of-states mass gives the effective density of states at 300 K, and can lie under the conductivity mass where a band isn't parabolic.", "r²SCAN puts lutetium's filled 4f level too high, so it may form the valence top here or mix into it, where a real crystal's doesn't.", "Values are capped at 50 mₑ. A heavier mass is only rough, and the interpolation's noise can make it far too light.", "Coordinates of k are in the reciprocal axes of the conventional cell.", "The remaining notes are on the crystal's structure and ground state.", "The gap in r²SCAN+rVV10 is typically 20 to 30% too narrow, by our tests."], "caution": "Some of these results are doubtful; see the notes after them.", "structure": {"cell": {"a": 7.407, "b": 9.782, "c": 10.398, "alpha": 88.56, "beta": 81.03, "gamma": 85.46}, "sites": [["Lu", "2i", 0.2194, 0.2599, 0.0446], ["H", "2i", 0.0573, 0.136, 0.7854], ["H", "2i", 0.0404, 0.0927, 0.2439], ["H", "2i", 0.1164, 0.6542, 0.0755], ["H", "2i", 0.1246, 0.8202, 0.7984], ["H", "2i", 0.1437, 0.5895, 0.938], ["H", "2i", 0.1348, 0.8218, 0.2457], ["H", "2i", 0.1491, 0.975, 0.0766], ["H", "2i", 0.1745, 0.2788, 0.3661], ["H", "2i", 0.1917, 0.2081, 0.5945], ["H", "2i", 0.2314, 0.8793, 0.6015], ["H", "2i", 0.2395, 0.9818, 0.3803], ["H", "2i", 0.2495, -0.0215, 0.9311], ["H", "2i", 0.2942, 0.6848, 0.4497], ["H", "2i", 0.3036, 0.6159, 0.6811], ["H", "2i", 0.4023, 0.6955, 0.093], ["H", "2i", 0.4019, 0.7719, 0.9543], ["C", "2i", 0.2047, 0.3513, 0.435], ["C", "2i", 0.2124, 0.3126, 0.5629], ["C", "2i", 0.2261, 0.525, 0.2549], ["C", "2i", 0.2339, 0.4857, 0.3939], ["C", "2i", 0.2492, 0.3626, 0.7895], ["C", "2i", 0.2467, 0.4077, 0.6523], ["C", "2i", 0.2697, 0.5811, 0.4829], ["C", "2i", 0.2755, 0.5427, 0.6116], ["C", "2i", 0.3484, 0.9327, 0.5571], ["C", "2i", 0.3531, 0.9892, 0.4333], ["C", "2i", 0.4941, 0.8797, 0.7564], ["C", "2i", 0.4955, 0.9431, 0.6244], ["O", "2i", 0.0025, 0.185, 0.2164], ["O", "2i", 0.073, 0.6634, 0.9911], ["O", "2i", 0.057, 0.9028, 0.2268], ["O", "2i", 0.191, 0.0362, 0.0033], ["O", "2i", 0.2113, 0.4323, 0.1758], ["O", "2i", 0.2296, 0.2369, 0.8205], ["O", "2i", 0.233, 0.6496, 0.2202], ["O", "2i", 0.2683, 0.4455, 0.8768], ["O", "2i", 0.3419, 0.8475, 0.8202], ["O", "2i", 0.3563, 0.1393, 0.2015], ["O", "2i", 0.4775, 0.7415, 0.0217]], "relaxed_in": "r²SCAN+rVV10", "starting_structure": "a measured one from the Crystallography Open Database"}, "values": {"electron_mass_mₑ": 28, "electron_masses_by_direction_mₑ": {"at 26° from [1−10]": 19, "at 16° from the normal to the ab plane": 26, "at 10° from [110]": "over 50"}, "electron_density_of_states_mass_mₑ": 10, "effective_density_of_conduction_states_at_300_K_per_cm3": 8.4e+20, "conduction_bottom_at": "zone-boundary point k = (0, 0.5, 0)", "distance_to_the_next_conduction_band_eV": 0.0, "hole_mass_mₑ": 8.0, "hole_masses_by_direction_mₑ": {"at 5° from a": 3.0, "along b": 24, "normal to the ab plane": "over 50"}, "hole_density_of_states_mass_mₑ": 7.1, "effective_density_of_valence_states_at_300_K_per_cm3": 4.7e+20, "valence_top_at": "zone-boundary point k = (0.5, 0.5, 0)", "distance_to_the_next_valence_band_eV": 0.22}, "ground_state": {"method": "r²SCAN+rVV10", "program": "dft", "energy_above_hull_meV_per_atom": 105, "magnetic_order": "none"}, "notes_on_the_results": {"notes": ["Electrons, whose edge lies at the zone-boundary point k = (0, 0.5, 0): 18.8 mₑ at 26° from [1−10], 26.1 at 16° from the normal to the ab plane and 59 at 10° from [110], with a harmonic mean of 27.7. Their density-of-states mass, with all bands and valleys, is 10.4 mₑ. At the edge's own wavevector, the next band lies 0.19 eV higher. Among the states within 0.1 eV of the edge, that vertical distance falls to zero.", "Holes, whose edge lies at the zone-boundary point k = (0.5, 0.5, 0): 3.02 mₑ at 5° from a, 24.0 along b and 1200 normal to the ab plane, with a harmonic mean of 8.02. Their density-of-states mass, with all bands and valleys, is 7.08 mₑ. At the edge's own wavevector, the next band lies 0.38 eV lower. Among the states within 0.1 eV of the edge, that vertical distance falls to about 0.22 eV.", "The remaining notes are on the crystal's structure and ground state.", "Its volume ends 5% smaller than in the measured structure from which it began. The calculation leaves out thermal and zero-point expansion."], "on_the_method": {"known_error": "We have no test on bands as narrow as its electrons' and holes', whose masses depend strongly on the functional, and whose real carriers often hop as small polarons."}}, "run_times": {"this_property": ["r²SCAN+rVV10 single point with band energies, 4 runs (80 atoms, 12 k-points): from 28 s (bands at 37 k-points) to 94 s (bands at 320 k-points) on 16 vCPUs (AMD EPYC), summing to 5.0 min.", "BoltzTraP2, band interpolation and Boltzmann transport (80 atoms, 9 bands, 275 irreducible k-points): 2 s on 4 vCPUs (AMD EPYC).", "Together these used 79 vCPU-minutes."]}}